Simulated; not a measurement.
{"layers_of": "dmap", "formula": "C5H12NO", "series": "Only the coverage changes.", "abbreviations": {"dmap": "1-dimethylamino-2-propoxide, C5H12NO"}, "face": "NiAl(110)", "about": "Part of a network of reactions for the thermal atomic layer deposition of NiAl on itself. The slab was cut from the crystal at rev-vdW-DF2's lattice (a = 2.881 Å), and is 6.2 Å thick, with its lowest 50% of atoms held and Al and Ni outermost. In rev-vdW-DF2 it had the lowest surface energy of 8 endings of 5 low-index faces that aren't polar, each in its smallest cell, at chemical potentials midway between those of the film's equilibria with its two neighbouring solids. In rev-vdW-DF2's tests of this slab with Cl, CO and an adatom, a finer k-mesh than the energies' moved an energy of adsorption by up to 0.02 eV (1.2%), a wider cell (where the site was the same) by 0.01 eV (1.1%), and more held layers by 0.04 eV (2.9%), where the percentages are of those energies' mean size.", "method": "Plane-wave PAW DFT in our DFT code. rev-vdW-DF2 made the structures and vibrations, from starts that learned potentials proposed, and r²SCAN+rVV10, optB88-vdW and RPBE are single points on those structures. optB88-vdW is close kin to rev-vdW-DF2, so their agreement shows little. RPBE has no dispersion, so it binds large fragments too weakly, to the slab and to each other. A star marks what is adsorbed. Energies are electronic, with no zero-point energy unless they say so. PET-MAD ran with D3 dispersion. The slab is Al56Ni56, with its lowest 56 atoms held, in a cell of 1.64 nm² by 27.5 Å, with a dipole correction. Its k-mesh is 2×2 shifted for structures and 3×3 for energies, which are extrapolated from a Gaussian smearing of 0.2 eV. Each energy had a search for lower electronic states. rev-vdW-DF2's also tested for a magnet, and the other methods have spin only where it found one. Each layer is the lowest that was found with every copy whole and touching the slab, and with no atom of the slab over about 1.8 Å from its site. It has to repeat with the cell, so an order that doesn't fit is missed. Copies may not come within bonding distance, of about 1.25 single bonds, except by metal, Si or B atoms, or as bare P. Nothing here tests a layer against breaking up, or against a compound of the film. The cell holds only a few copies, and some counts can't pack evenly in it. So where the binding jumps, and by how much, depends on the cell as well as on the ligand. ", "known_errors": ["Against 9 binding energies of H, O and small molecules on Ru, Rh and Ir, derived from measurements, the mean absolute error was 0.33 eV (29% of the mean size) in rev-vdW-DF2, 0.49 (43%) in r²SCAN+rVV10, 0.33 (29%) in optB88-vdW and 0.29 (25%) in RPBE. In rev-vdW-DF2, all of them were too strong. RPBE's error is mostly that of NH₃ and two alkanes, which it binds too weakly or not at all. In rev-vdW-DF2, 7 differences between them of over 0.2 eV (0.61 on average) were 25% off, and 100% had the right sign. So rev-vdW-DF2 missed our pass mark (0.2 eV and 25%, with differences under 50% off and 85% right in sign). Trends between faces are barely tested. No measured case had a halogen, a precursor or a large ligand, or was on Mo or a compound.", "Against the 7 densest layers seen in vacuum on Ru and Rh, the mean absolute error was 0.10 of a layer (17% of the mean size) in rev-vdW-DF2, 0.14 (23%) in r²SCAN+rVV10, 0.10 (17%) in optB88-vdW and 0.08 (14%) in RPBE. Ours end where one more molecule binds by under 30 kT, partly at assumed temperatures, and Cl's and Br's were 56% and 31% too dense in rev-vdW-DF2, though slow sticking may limit the measured ones. Against 2 measured falls of binding with coverage on Ru, the mean absolute error was 0.18 eV (41% of the mean size) in rev-vdW-DF2, 0.15 (34%) in r²SCAN+rVV10, 0.18 (40%) in optB88-vdW and 0.07 (16%) in RPBE. So rev-vdW-DF2 met our pass mark (20% in the layers, and 0.2 eV and 50% in the falls). No measured case was of a large ligand, or on Mo or a compound.", "For 42 random fragments and faces, a search twice as long from another seed differed by 0.010 eV a copy on average over 216 counts (4% of their mean change with coverage), and 0.24 at worst, where no atom of the slab had moved by over 0.8 Å. Where one had, it was 0.037 eV a copy on average over 69 counts (11% of their mean change with coverage), and 0.23 at worst.", "In 54 random cases with no spin in the narrower cells, VASP's r²SCAN+rVV10 gave the changes in a copy's mean energy with coverage within 0.011 eV of this program's on average (2.4% of their mean size), and 0.05 eV at worst."], "search": "At each count the learned potential PET-MAD began 48 to 128 relaxations, of ordered and random arrangements and of changes to the lowest. Another learned potential also ranked the lowest, with short anneals. DFT relaxed up to 5 of each count, and a lower one may exist.", "reaction": "5 CH4(g) + H2O(g) + NH3(g) → dmap* + 6.5 H2(g)", "how_to_read": "A further copy's energy is the mean for those added since the row before. Structures have z from the clean slab's highest atom, and leave out H. Distances between copies leave out H.", "clean_face_in_rev-vdW-DF2": {"sides_Å": [[14.11, 0.0], [-4.7, 11.64]], "repeats_of_its_smallest_cell": 14, "work_function_eV": 4.87, "highest_atoms_Å": "Al 7.06 7.49 -2.12; Al 9.41 4.16 -2.12; Al 11.76 0.83 -2.12; Al 4.70 5.82 -2.12; Al 7.06 2.50 -2.12; Al 4.70 10.81 -2.12; Al 0.00 7.49 -2.12; Al 2.35 4.16 -2.13; Al 4.70 0.83 -2.12; Al 2.35 9.15 -2.12; Al 11.76 5.82 -2.13; Al 0.00 2.50 -2.12; Al -2.35 10.81 -2.12; Al 9.41 9.15 -2.12; Ni 7.05 9.98 -2.16; Ni 9.41 6.65 -2.16; Ni 11.76 3.33 -2.16; Ni 4.70 8.32 -2.16; Ni 7.05 4.99 -2.16; Ni 9.41 1.67 -2.16; Ni 0.00 9.98 -2.16; Ni 2.35 6.65 -2.15; Ni 4.70 3.33 -2.16; Ni 7.05 0.00 -2.16; Ni -2.35 8.32 -2.16; Ni 0.00 4.99 -2.16; Ni 2.35 1.66 -2.16; Ni 14.11 0.00 -2.16; Al 5.88 9.15 0.00; Al 8.23 5.82 0.00; Al 10.58 2.50 0.00; Al 3.53 7.49 0.00; Al 5.88 4.16 0.00; Al 8.23 0.83 0.00; Al -1.18 9.15 0.00; Al 1.17 5.82 0.00; Al 3.53 2.50 0.00; Al 1.17 10.81 0.00; Al 10.58 7.49 0.00; Al -1.18 4.16 0.00; Al 1.17 0.83 0.00; Al 8.23 10.81 0.00; Ni 8.23 8.32 -0.20; Ni 10.58 4.99 -0.20; Ni 12.93 1.66 -0.20; Ni 5.88 6.65 -0.20; Ni 8.23 3.33 -0.20; Ni 10.58 0.00 -0.20; Ni 1.18 8.32 -0.20; Ni 3.52 4.99 -0.20; Ni 5.88 1.67 -0.20; Ni 3.53 9.98 -0.20; Ni -1.18 6.66 -0.20; Ni 1.17 3.33 -0.20; Ni 3.53 0.00 -0.20; Ni -3.53 9.98 -0.20"}, "layers": [{"copies": 1, "per_nm²": 0.6, "each_further_copy_eV": {"rev-vdW-DF2": 2.9, "r²SCAN+rVV10": 3.32, "optB88-vdW": 2.67, "RPBE": 5.47, "range": "2.80 eV, 78% of their mean size (0.65 eV without RPBE)", "signs": "agree"}, "in_rev-vdW-DF2": {"copies_by_their_bonds": {"N to 1 Al; O to 2 Al and 1 Ni": 1}, "bonds_to_the_slab_Å": {"N–Al": "2.24", "O–Al": "1.90 to 2.03", "O–Ni": "2.19"}, "mean_bader_charge_e": -0.94, "work_function_eV": 3.79, "largest_move_of_a_slab_atom_Å": 0.48, "structure_Å": "C 11.56 0.94 3.10; C 10.15 1.36 2.72; O 9.94 1.37 1.28; C 9.11 0.40 3.27; N 7.78 0.69 2.68; C 6.84 -0.37 3.10; C 7.26 2.00 3.16"}}, {"copies": 2, "per_nm²": 1.2, "each_further_copy_eV": {"rev-vdW-DF2": 3.24, "r²SCAN+rVV10": 3.61, "optB88-vdW": 3.02, "RPBE": 5.94, "range": "2.92 eV, 74% of their mean size (0.59 eV without RPBE)", "signs": "agree"}, "mean_of_all_copies_eV": {"rev-vdW-DF2": 3.07, "r²SCAN+rVV10": 3.47, "optB88-vdW": 2.85, "RPBE": 5.71}, "in_rev-vdW-DF2": {"copies_by_their_bonds": {"N to 1 Al; O to 1 Al and 1 Ni": 1, "N to 1 Al; O to 2 Al": 1}, "bonds_to_the_slab_Å": {"N–Al": "2.29 to 2.30", "O–Al": "1.84 to 2.03", "O–Ni": "2.20"}, "to_the_nearest_other_copy_Å": "4.53", "mean_bader_charge_e": -0.93, "work_function_eV": 3.12, "largest_move_of_a_slab_atom_Å": 0.47, "structure_Å": "C 0.38 5.55 3.26; C 0.36 6.92 2.60; O 0.42 6.82 1.17; C -0.93 7.65 2.98; N -1.08 9.04 2.48; C -2.37 9.55 3.00; C 0.00 9.90 3.01; C 9.21 4.29 3.13; C 7.80 4.70 2.76; O 7.59 4.72 1.32; C 6.76 3.74 3.30; N 5.43 4.02 2.72; C 4.50 2.96 3.12; C 4.91 5.33 3.18"}}, {"copies": 3, "per_nm²": 1.8, "each_further_copy_eV": {"rev-vdW-DF2": 3.22, "r²SCAN+rVV10": 3.87, "optB88-vdW": 2.87, "RPBE": 5.87, "range": "3.00 eV, 76% of their mean size (1.00 eV without RPBE)", "signs": "agree"}, "mean_of_all_copies_eV": {"rev-vdW-DF2": 3.12, "r²SCAN+rVV10": 3.6, "optB88-vdW": 2.86, "RPBE": 5.76}, "in_rev-vdW-DF2": {"copies_by_their_bonds": {"N to 1 Al; O to 2 Al": 1, "N to 1 Al; O to 1 Al": 1, "N to 1 Al; O to 2 Al and 1 Ni": 1}, "bonds_to_the_slab_Å": {"N–Al": "2.33 to 2.35", "O–Al": "1.78 to 2.05", "O–Ni": "2.20"}, "to_the_nearest_other_copy_Å": "3.42 to 3.69", "mean_bader_charge_e": -0.97, "work_function_eV": 2.86, "largest_move_of_a_slab_atom_Å": 0.51, "structure_Å": "C -0.64 8.83 3.33; C -2.06 8.67 2.84; O -2.09 8.45 1.41; C -2.74 7.45 3.44; N -4.04 7.20 2.78; C -5.05 8.19 3.19; C -4.51 5.85 3.15; C 1.24 4.34 3.44; C 1.65 5.77 3.08; O 1.04 6.22 1.90; C 3.18 5.86 3.01; N 3.73 7.18 2.58; C 5.15 7.21 2.97; C 3.05 8.31 3.24; C 11.49 0.78 3.12; C 10.15 1.37 2.73; O 9.95 1.38 1.30; C 8.99 0.59 3.31; N 7.71 1.03 2.72; C 6.61 0.18 3.18; C 7.42 2.43 3.08"}}, {"copies": 4, "per_nm²": 2.4, "each_further_copy_eV": {"rev-vdW-DF2": 3.95, "r²SCAN+rVV10": 4.44, "optB88-vdW": 3.65, "RPBE": 7.13, "range": "3.48 eV, 73% of their mean size (0.79 eV without RPBE)", "signs": "agree"}, "mean_of_all_copies_eV": {"rev-vdW-DF2": 3.33, "r²SCAN+rVV10": 3.81, "optB88-vdW": 3.05, "RPBE": 6.1}, "in_rev-vdW-DF2": {"copies_by_their_bonds": {"N to 1 Al; O to 1 Al and 1 Ni": 2, "N to 1 Al; O to 1 Al": 1, "O to 2 Al": 1}, "bonds_to_the_slab_Å": {"N–Al": "2.32 to 2.43", "O–Al": "1.79 to 1.95", "O–Ni": "2.16 to 2.19"}, "to_the_nearest_other_copy_Å": "3.21 to 3.49", "mean_bader_charge_e": -0.93, "work_function_eV": 2.76, "largest_move_of_a_slab_atom_Å": 0.42, "structure_Å": "C 5.88 9.67 3.64; C 5.11 10.37 2.53; O 4.82 9.44 1.48; C 3.81 10.99 3.03; N 3.54 12.35 2.49; C 2.21 12.77 2.96; C 4.52 13.31 3.02; C -0.07 9.57 3.29; C -0.25 8.20 2.65; O -0.36 8.27 1.23; C 0.97 7.36 3.00; N 0.98 5.97 2.50; C 2.21 5.35 3.02; C -0.18 5.22 3.02; C 3.87 1.90 4.50; C 3.15 1.58 3.19; O 3.50 2.52 2.21; C 1.64 1.60 3.47; N 0.78 0.70 2.68; C -0.62 1.04 2.98; C 1.00 -0.70 3.09; C 5.45 5.00 3.47; C 6.88 4.97 2.96; O 6.92 4.99 1.52; C 7.63 6.20 3.45; N 8.95 6.33 2.84; C 9.47 7.67 3.09; C 9.91 5.34 3.35"}}, {"copies": 5, "per_nm²": 3.0, "each_further_copy_eV": {"rev-vdW-DF2": 4.14, "r²SCAN+rVV10": 4.75, "optB88-vdW": 3.73, "RPBE": 6.01, "range": "2.28 eV, 49% of their mean size (1.02 eV without RPBE)", "signs": "agree"}, "mean_of_all_copies_eV": {"rev-vdW-DF2": 3.49, "r²SCAN+rVV10": 4.0, "optB88-vdW": 3.19, "RPBE": 6.08}, "in_rev-vdW-DF2": {"copies_by_their_bonds": {"O to 1 Al": 1, "O to 2 Al": 1, "N to 1 Al; O to 2 Al": 1, "N to 1 Al; O to 1 Al and 1 Ni": 1, "O to 2 Al and 1 Ni": 1}, "bonds_to_the_slab_Å": {"N–Al": "2.22 to 2.26", "O–Al": "1.78 to 2.01", "O–Ni": "2.16 to 2.18"}, "to_the_nearest_other_copy_Å": "3.23 to 3.57", "mean_bader_charge_e": -0.92, "work_function_eV": 2.96, "largest_move_of_a_slab_atom_Å": 0.79, "structure_Å": "C 9.16 10.98 4.79; C 7.95 10.98 3.84; O 8.37 10.58 2.56; C 6.85 10.00 4.32; N 5.89 10.46 5.32; C 4.84 9.47 5.48; C 6.47 10.78 6.62; C 3.57 6.31 3.45; C 2.53 7.20 2.80; O 2.37 6.83 1.40; C 1.19 7.13 3.51; N 1.29 7.70 4.86; C 1.09 9.14 4.89; C 0.48 7.03 5.86; C 7.31 6.70 3.11; C 8.79 6.49 2.82; O 9.06 6.49 1.41; C 9.63 7.63 3.37; N 10.97 7.63 2.75; C 11.68 8.86 3.15; C 11.74 6.44 3.17; C 5.85 3.45 3.60; C 6.70 2.87 2.48; O 6.94 3.85 1.46; C 8.04 2.35 2.98; N 8.42 1.02 2.44; C 9.81 0.76 2.86; C 7.56 -0.02 3.05; C 2.90 1.20 3.27; C 2.12 2.36 2.65; O 2.08 2.13 1.21; C 0.68 2.53 3.14; N 0.50 3.43 4.28; C -0.93 3.52 4.58; C 1.25 3.06 5.47"}}, {"copies": 7, "per_nm²": 4.3, "each_further_copy_eV": {"rev-vdW-DF2": 4.43, "r²SCAN+rVV10": 4.9, "optB88-vdW": 4.03, "RPBE": 7.42, "range": "3.39 eV, 65% of their mean size (0.87 eV without RPBE)", "signs": "agree"}, "mean_of_all_copies_eV": {"rev-vdW-DF2": 3.76, "r²SCAN+rVV10": 4.25, "optB88-vdW": 3.43, "RPBE": 6.46}, "in_rev-vdW-DF2": {"copies_by_their_bonds": {"O to 1 Al": 3, "O to 2 Al": 2, "O to 2 Al and 1 Ni": 1, "N to 1 Al; O to 1 Al and 1 Ni": 1}, "bonds_to_the_slab_Å": {"N–Al": "2.19", "O–Al": "1.77 to 2.01", "O–Ni": "2.15 to 2.16"}, "to_the_nearest_other_copy_Å": "3.07 to 3.31", "mean_bader_charge_e": -0.87, "work_function_eV": 3.27, "largest_move_of_a_slab_atom_Å": 0.57, "structure_Å": "C 1.33 8.05 3.32; C 0.70 6.67 3.27; O 1.29 5.86 2.27; C 0.79 5.96 4.63; N 0.29 6.79 5.73; C 1.36 7.36 6.54; C -0.68 6.12 6.58; C 8.08 3.61 3.17; C 8.04 5.11 3.38; O 8.55 5.85 2.28; C 8.86 5.48 4.63; N 8.54 4.68 5.82; C 7.16 4.79 6.25; C 9.46 4.99 6.90; C 4.25 11.00 2.89; C 2.96 11.77 2.83; O 2.45 11.72 1.45; C 1.97 11.25 3.88; N 1.74 12.19 4.98; C 0.75 11.64 5.89; C 2.97 12.48 5.71; C 12.04 4.00 3.25; C 11.76 2.49 3.20; O 10.83 2.19 2.18; C 11.19 1.96 4.53; N 12.17 1.43 5.48; C 11.49 0.82 6.60; C 13.14 2.41 5.94; C 7.86 10.95 3.03; C 7.71 9.50 2.64; O 7.42 9.47 1.19; C 6.63 8.73 3.41; N 6.42 9.23 4.78; C 5.22 8.69 5.39; C 7.56 9.00 5.66; C -2.81 7.38 3.23; C -2.31 8.72 2.75; O -2.53 8.76 1.29; C -2.99 9.91 3.43; N -2.29 10.44 4.61; C -3.07 11.55 5.16; C -2.05 9.45 5.65; C 4.44 6.08 3.26; C 4.56 4.96 2.25; O 5.70 5.15 1.40; C 4.62 3.57 2.90; N 3.57 2.63 2.43; C 3.94 1.29 2.93; C 2.26 3.00 3.02"}}, {"copies": 8, "per_nm²": 4.9, "mean_of_all_copies_eV": {"rev-vdW-DF2": 4.3, "r²SCAN+rVV10": 4.82, "optB88-vdW": 3.95, "RPBE": 7.14}, "in_rev-vdW-DF2": {"copies_by_their_bonds": {"O to 1 Al": 4, "O to 2 Al": 2, "O to 1 Al and 1 Ni": 1, "O to 2 Al and 1 Ni": 1}, "bonds_to_the_slab_Å": {"O–Al": "1.78 to 2.02", "O–Ni": "2.07 to 2.17"}, "to_the_nearest_other_copy_Å": "2.88 to 3.14", "mean_bader_charge_e": -0.87, "work_function_eV": 3.3, "largest_move_of_a_slab_atom_Å": 1.37, "structure_Å": "C 0.44 6.09 4.72; C 1.66 5.48 4.03; O 1.78 5.89 2.68; C 2.91 5.80 4.88; N 3.38 4.71 5.75; C 2.35 4.14 6.61; C 4.49 5.17 6.57; C 8.91 4.85 4.12; C 8.59 6.31 3.86; O 8.71 6.64 2.48; C 9.51 7.19 4.73; N 9.75 6.62 6.05; C 8.65 6.81 6.98; C 11.04 6.96 6.65; C 2.08 8.88 3.30; C 1.74 10.35 3.32; O 0.96 10.72 2.18; C 0.98 10.75 4.61; N 1.77 10.63 5.85; C 1.56 11.75 6.75; C 1.54 9.39 6.56; C 9.04 0.68 4.93; C 9.69 1.94 4.42; O 10.07 1.83 3.03; C 10.86 2.32 5.36; N 10.56 2.22 6.79; C 9.52 3.15 7.21; C 11.78 2.45 7.55; C 4.91 10.12 2.74; C 6.40 10.32 2.75; O 6.96 9.88 1.46; C 7.12 9.63 3.93; N 6.44 9.90 5.20; C 5.58 8.88 5.75; C 7.16 10.61 6.22; C -1.56 8.46 3.15; C -1.84 9.89 2.75; O -2.04 9.95 1.32; C -3.03 10.42 3.55; N -2.60 10.67 4.94; C -3.61 10.50 5.97; C -1.95 11.94 5.15; C 5.44 6.91 2.91; C 5.43 5.51 2.34; O 6.37 5.40 1.21; C 5.78 4.41 3.29; N 5.63 3.12 2.60; C 6.64 2.17 3.03; C 4.30 2.60 2.89; C -2.31 5.40 2.83; C -2.08 3.92 2.70; O -2.39 3.49 1.34; C -0.66 3.57 3.07; N -0.19 2.27 2.63; C 1.25 2.26 2.78; C -0.81 1.17 3.31"}}], "denser_layers": "The search stopped once further copies bound over 3.5 eV more weakly than a lone one on PET-MAD. Beyond 7 in the cell further copies bind over 3.5 eV more weakly than a lone one in rev-vdW-DF2, so those rows are forced packings. A real layer may saturate well before that, or take up more by rebuilding the face further.", "lower_structures": ["In rev-vdW-DF2, with 8 in the cell, a start in which one of the slab's atoms left its site ended 0.10 eV a cell lower, so that layer is at best metastable."], "doubts": ["Some of these results are doubtful; see the notes after them."], "notes_on_the_results": {"doubts": ["With 8 in the cell, atoms of the slab move by up to 1.4 Å, which the listed structures don't show. So those energies include a lifting of atoms or a rebuilding of the face, which wasn't searched for itself. They can lie several eV a cell above the lowest, so no further copy's energy is listed between such a row and the next."]}, "run_times": ["a search for a fragment's layers with the learned potential PET-MAD (283 atoms): 6,608 s on 16 vCPUs (AMD EPYC).", "anneals by molecular dynamics, and relaxations with a learned potential, and not DFT, 7 runs (131 to 264 atoms): 111 to 183 s each on one shared H100.", "relaxations with a learned potential, and not DFT, 7 runs (131 to 264 atoms): 2 to 5 s each on one shared H100.", "rev-vdW-DF2 relaxation of a slab in our DFT code, 31 runs (112 to 264 atoms): 39 to 701 s each on 16 vCPUs (AMD EPYC).", "rev-vdW-DF2 single point on a slab in our DFT code, with a search for lower electronic states, 5 runs (112 to 188 atoms): 33 to 550 s each on 16 vCPUs (AMD EPYC).", "r²SCAN+rVV10 single point on a slab in our DFT code, with a search for lower electronic states, 5 runs (112 to 188 atoms): 213 to 610 s each on 16 vCPUs (AMD EPYC).", "optB88-vdW single point on a slab in our DFT code, with a search for lower electronic states, 5 runs (112 to 188 atoms): 73 to 101 s each on 16 vCPUs (AMD EPYC).", "RPBE single point on a slab in our DFT code, with a search for lower electronic states, 5 runs (112 to 188 atoms): 48 to 99 s each on 16 vCPUs (AMD EPYC).", "a run of our DFT code that needed more memory (169 atoms): 552 s on 16 vCPUs (AMD EPYC).", "rev-vdW-DF2 single point on a slab in our DFT code, with a search for lower electronic states, 4 runs (169 to 264 atoms): 221 to 274 s each on 32 vCPUs (AMD EPYC).", "r²SCAN+rVV10 single point on a slab in our DFT code, with a search for lower electronic states, 3 runs (207 to 264 atoms): 180 to 232 s each on 32 vCPUs (AMD EPYC).", "optB88-vdW single point on a slab in our DFT code, with a search for lower electronic states, 3 runs (207 to 264 atoms): 55 to 84 s each on 32 vCPUs (AMD EPYC).", "RPBE single point on a slab in our DFT code, with a search for lower electronic states, 3 runs (207 to 264 atoms): 42 to 51 s each on 32 vCPUs (AMD EPYC)."]}